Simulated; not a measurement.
{"formula": "Ba3SiO5", "space_group": "I4/mcm", "property": "barrier to an ion's migration", "of": {"ion": "Ba", "charge": 2, "mechanism": "vacancy", "path": "the easiest"}, "method": {"name": "HSE06 in a supercell, on paths from nudged elastic bands in the learned potential PET-MAD", "program": "The DFT code, with UPET 0.3.1 and ASE 3.30 for the paths", "known_error": "In our tests on 21 barriers of charged defects in insulators, nearly all of them vacancies, HSE06 missed the measured one by 0.16 eV on average and was too low in 17, where r²SCAN missed by 0.13 eV."}, "notes": ["The barrier is the least energy, above the lowest form of one isolated vacancy, at which the hops that were found join into an endless path. The energy to make the vacancy, its binding to other defects, and zero-point motion are left out.", "The supercell has 72 atoms and repeats every 10.3 Å, with the crystal's lattice held. The vacancy is made by removing Ba²⁺, against a uniform background charge, so no polaron goes with it. The lattice is r²SCAN's, and HSE06's own could give another barrier. The potential has no notion of charge, so its own energies may be those of another charge.", "The potential's own values and the size corrections come from structures that the learned potential PET-MAD relaxed and DFT didn't. The potential was trained on r²SCAN, and has no notion of charge.", "Each energy has its own size correction, for the strain between the defect and its periodic copies, which the potential finds in a cell of 288 atoms. By a sum over point charges, the charge's interaction with its copies makes the barrier too high by about 0.6 eV divided by the static permittivity, which wasn't calculated.", "HSE06 samples the supercell's whole zone with one special k-point.", "An element's sites are numbered in the order in which the structure lists them.", "Fixed settings of the search for hops, unless a run says otherwise: BFGS relaxes the defect's forms to 0.015 eV/Å or for 150 steps, whichever comes first. A band starts with 5 to 9 images between its ends, and has springs of 1 eV/Å² and the improved tangent. FIRE moves it to 0.3 eV/Å or for 25 steps, and then, with its top image climbing and looser limits for the others, to 0.04 eV/Å or for 80 steps. A band that passes a resting place is split there. A top image that hasn't settled is then moved on its own, by BFGS. A hop is given up if its ends relax to other places, if over 0.12 eV/Å is left on its top image, or if an atom jumps over 2.2 Å between images. In a larger cell BFGS relaxes each form and saddle to 0.01 eV/Å or for 110 steps, with a saddle kept from moving along its band. Any band still running 120 minutes into the search is stopped, and so is any relaxation at 180 minutes.", "Fixed settings of DFT's correction of a hop: it takes up to 10 quasi-Newton steps, which start from the potential's force constants and move no atom over 0.2 Å. They end once the next is predicted to change the energy by under 0.02 eV, or 0.06 after the last that is allowed, and that change is added. A saddle whose first forces reach 0.15 eV/Å (rms) is also tested by a step off it, if any step is left. HSE06 takes its own such steps after the semilocal functional's, from that one's geometry and force constants wherever it has settled the cell.", "The remaining notes are on the crystal's structure and ground state.", "The gap in r²SCAN is typically 20 to 30% too narrow, by our tests."], "caution": "Some of these results are doubtful; see the notes after them.", "values": {"barrier_eV": 1.14, "path_crosses_the_crystal": "in all three directions", "hops_calculated_in_DFT": [{"between": "Ba2 and Ba1", "length_Å": 3.88, "saddle_above_the_lowest_form_eV": 1.14}], "neighbours_of_the_moving_ion": {"at_the_limiting_saddle": "3 O at 2.34 to 2.62 Å, 1 more O at 2.75 Å and 1 Si at 3.05 Å", "nearest_other_atom_there": "O at 3.43 Å", "nearest_O_there_had_they_not_moved": "2.02 to 2.22 Å", "nearest_O_when_it_is_on_its_lattice_site": "10 at 2.82 to 3.04 Å"}, "size_correction_in_the_barrier_eV": -0.01, "by_the_learned_potential_alone": {"barrier_eV": 1.42, "energies_along_the_limiting_hop_without_size_correction_eV": [0.0, 0.13, 0.53, 1.13, 1.43, 1.18, 0.69, 0.31, 0.2], "limiting_hop_bows_by_Å": 0.2}}, "structure": {"cell": {"a": 7.299, "c": 11.274}, "sites": [["Ba", "4a", 0, 0, 0.25], ["Ba", "8h", 0.1825, 0.6825, 0], ["Si", "4b", 0, 0.5, 0.25], ["O", "4c", 0, 0, 0], ["O", "16l", 0.1272, 0.6272, 0.3373]], "relaxed_in": "r²SCAN", "starting_structure": "a measured one from the Crystallography Open Database"}, "ground_state": {"method": "r²SCAN", "program": "dft", "energy_above_hull_meV_per_atom": 0, "magnetic_order": "none"}, "notes_on_the_results": {"notes": ["As the potential relaxes it, without DFT, the vacancy is lowest at Ba2. It is 0.21 eV higher at Ba1.", "For comparison, r²SCAN by the DFT code puts the limiting saddle 1.35 eV above the same form of the vacancy, with the same correction for the cell's size, where HSE06 has 1.14. The semilocal functional's forces were already small for the vacancy, which it left as the potential had relaxed it.", "On the vacancy as the potential had relaxed it, HSE06 found forces of 0.10 eV/Å (rms), and took 1 step, which moved atoms by up to 0.05 Å. On the saddle as r²SCAN had relaxed it, HSE06 found forces of 0.07 eV/Å (rms), and took 1 step, which moved atoms by up to 0.06 Å.", "In the supercell the potential has 1.43 eV for the saddle that limits its own easiest path, and on the same structures, with no atom moved, a second potential, PET-OMat, has 1.60 eV.", "The search follows a limited number of forms and hops, and can miss a lower path. Of 5 candidate hops, 2 were followed to a saddle."]}, "run_times": {"this_property": ["HSE06 single point, 5 runs: from 20 s (18 atoms, 16 k-points) to 2.0 min (71 atoms, 1 k-point, charged cell) on 16 vCPUs (AMD EPYC), summing to 7.6 min.", "r²SCAN single point, 4 runs: from 8 s (18 atoms, 16 k-points) to 39 s (71 atoms, 1 k-point, charged cell) on 4 vCPUs (AMD EPYC), summing to 2.0 min.", "The learned potential PET-MAD, relaxations and nudged elastic bands for a vacancy's hops (71 atoms, at least 2 paths, minima and saddles relaxed again with 287 atoms): 3.8 min on 16 vCPUs (AMD EPYC).", "The learned potential PET-MAD, finite-difference Hessian to precondition DFT's steps, 2 runs (71 atoms): 44 to 46 s each on 4 vCPUs (Intel Xeon).", "Together these used 3.3 vCPU-hours."]}}